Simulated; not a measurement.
{"defect": "a vacancy of O", "place": "9.6 Å from the electrode's outer plane at interface 2, in the monoclinic HfO₂", "stack": "monoclinic HfO₂(010) between TiN(001) electrodes with 3.7 more O per nm²", "series": ["A vacancy of O (4-fold in the interior), in a stack of monoclinic HfO₂(010) between TiN(001) electrodes with 3.7 more O per nm², by its depth"], "model": "The clean cell has 296 atoms and an area of 107 Å², with sides of 10.6 and 10.7 Å. It repeats the electrode and the oxide with no vacuum, so it's a shorted capacitor with two interfaces, whose outer planes of metal are 21.8 Å apart. The electrode is 5 atomic planes of rock-salt TiN(001). It's strained by +2.5% and −3.0% in the plane, to fit the oxide, which has r²SCAN's lattice. The oxide has 4 O atoms beyond its formula for each interface. From interface 1 to 2, its planes of 8 cations have 12, 16, 16, 16, 16, 16, 16 and 12 O atoms before, between and after them. The learned potential PET-MAD annealed its faces from 2200 K, with springs that kept the electrode whole and the layers from mixing. r²SCAN took the lowest of 3 such stacks, tried 14 local disturbances on it (none of the last round lowered it by over 0.06 eV), and relaxed its atoms and period. It is one model, and a real interface has many structures. ", "method": "Plane-wave PAW DFT, with waves that fade out about a cutoff of 510 eV and end at 561, a shifted 2×2×1 k-mesh and 0.2 eV of Gaussian smearing, extrapolated to none. The meta-GGA r²SCAN and the screened hybrid HSE06 each relaxed all the atoms, and the meta-GGA LAK is a single point on r²SCAN's structures. Each functional's last run had a search for lower electronic states, and a free spin unless a note says otherwise. A hybrid gives the oxide the widest gap of these, and is the least suited to the metal. The learned potential PET-MAD relaxed 11 starts at this site. r²SCAN relaxed 1 of the resulting forms and the unrelaxed site, and then the lowest with its ions moved as for a higher and a lower charge. HSE06 began from r²SCAN's lowest, from any near rival of another charge, from the unrelaxed site, and with those moves if a level lay near the Fermi level. Before r²SCAN's lowest form was chosen, another learned potential relaxed 64 distortions of the best so far, which gave no new form to try. The lattice is the clean stack's. Every formation energy includes r²SCAN's step to a 4×4×1 mesh, which is −0.02 eV. The oxide's band edges are its bulk's in the same functional, lined up by the potential at its inner atoms. The cell is neutral, so any charge on the defect comes from the electrodes, whose Fermi level sets it. Every value is for this cell's 9.4 × 10¹³ defects per cm², with no correction to a lone defect. Inside the oxide that density favours smaller charges, lowers a positive defect's levels and raises a negative one's. No value has vibrations or temperature.", "known_errors": "Against 10 measured barriers for electrons, in stacks with stoichiometric interfaces, HSE06 was 1.34 eV off on average (42% of their size), mostly too low. That failed our check, as it did no better between like cases than predicting no change. Against 8 measured barriers for electrons, in stacks with oxidised interfaces, HSE06 was 0.80 eV off on average (25% of their size), mostly too low. That failed our check, as it did no better between like cases than predicting no change. A defect's shift of the barrier had the measured sign in 9 of 9 cases in HSE06, as a median over sites, though 7 of those medians were under 0.1 eV. No formation energy or size of a shift was checked. Where this model's barriers differ from a real gate's, a defect inside the oxide can take another charge there, and its energy differs by about its charge times that. In r²SCAN, doubling the cell's area (at one k-point) lowered the formation energies of charged defects inside the oxide by 0.07 to 0.21 eV in HfO₂ (four cases, averaging 3.5% of their mean size) and by 0.4 to 0.5 eV in SiO₂ (three, 23%). It moved two in amorphous Al₂O₃ by −0.1 and +0.7 eV, the second of which had rebuilt the small cell's glass, and two at an interface by up to 0.06 eV. A harder search, from other random starts, agreed within 0.02 eV in 22 of 23 sampled cases, and lowered one O vacancy in a glass by 1.4 eV (23%). Both used only PET-MAD. Further starts from another learned potential lowered 5 of 50 cases by over 0.1 eV, by a median of 0.4 eV (19%) and up to 4.8, and the method says whether this case had those. No search annealed, so a lower form can still be missed, above all in a glass.", "notes": ["In r²SCAN the bonding also changed over 5 Å from the defect (N21–Hf278, N116–Hf130, Hf130–O149 and O258–Hf278), which is particular to this model, and the bands' shifts include that dipole.", "In LAK charge +1 is only 0.06 eV higher, and may well be the lower for a lone defect.", "In r²SCAN charge 0 is only 0.06 eV higher."], "conventions": "A formation energy exchanges atoms with O₂ molecules. Edges and peaks count from the Fermi level, and the near atoms' places from the defect, with z rising through the oxide from interface 1 to 2. The barrier runs from the Fermi level to the oxide's conduction edge, and HSE06's is for its own relaxed stack. The bands' shift fades towards a far electrode because the two are shorted. A peak is one in the density of Kohn–Sham states on the oxide's atoms near the defect, between −5 and +2.8 eV, and isn't a charge transition level. An orbital of both spins that lay wholly on those atoms would count as two states. The defect's charge state counts from the clean site, and is inferred from the count of electrons, the spin and the electrode's gain of Bader electrons, where those agree. Other charge states are given if they were found within 0.7 eV in r²SCAN, or 0.35 in HSE06. The electrode's gain is a tenth to four fifths of the charge, since the oxide's polarisation offsets part of it, and its outer layer can take part. The energy of moving this site's O atom elsewhere is the vacancy's formation energy plus that of the O in its new place, in a separate cell with r²SCAN's structure, so the two don't interact. A negative scavenging energy means that the electrode's interior would take it. An O that is added at the interface often takes another's site and pushes that one along it or into the oxide, so its energy depends on this model's structure.", "the_site_in_the_clean_stack_in_r²SCAN": [{"atom": "O217", "bonds_angstrom": ["Hf 2.13", "Hf 2.15", "Hf 2.24", "Hf 2.25"], "bader_charge": -1.39}], "formation_energy_eV": {"HSE06": 6.46, "LAK": 6.68, "r²SCAN": 6.69}, "inferred_charge_state": {"HSE06": "0", "LAK": "0", "r²SCAN": "+1"}, "other_charge_states_found_eV_higher": {"HSE06": {"+1": 0.2}, "LAK": {"+2": 0.58, "+1": 0.06}, "r²SCAN": {"+2": 0.27, "0": 0.06}}, "scavenging_energies_eV": {"on an inner site of the electrode's N, which is pushed towards the interface or into it": {"HSE06": 7.49, "LAK": 7.95, "r²SCAN": 7.62}, "in a vacancy of N that the electrode already has": {"HSE06": 2.66, "LAK": 2.49, "r²SCAN": 2.35}}, "moving_its_O_to_the_nearer_interface_eV": {"HSE06": 4.22, "LAK": 4.4, "r²SCAN": 4.34}, "electron_barrier_of_the_clean_interface_eV": {"HSE06": 1.87, "LAK": 1.81, "r²SCAN": 1.71}, "agreement_of_the_functionals": {"formation_energy": "the same sign in all, with a spread of 0.23 eV, or 3% of its mean size"}, "relaxed_structure": {"HSE06": {"bonds_angstrom": {"Hf229": {"O245": 2.05, "O221": 2.06, "O244": 2.11, "O233": 2.15, "O239": 2.2, "O214": 2.24}, "Hf207": {"O224": 2.04, "O199": 2.08, "O211": 2.12, "O196": 2.15, "O214": 2.21, "O191": 2.26}, "Hf201": {"O186": 2.03, "O209": 2.06, "O213": 2.12, "O197": 2.13, "O191": 2.14, "O195": 2.25}, "Hf227": {"O211": 2.01, "O235": 2.08, "O239": 2.11, "O213": 2.13, "O223": 2.13, "O243": 2.26}}, "distances_across_the_vacancy_angstrom": {"Hf207–Hf227": {"now": 3.4, "clean": 3.42}, "Hf229–Hf207": {"now": 3.41, "clean": 3.44}, "Hf201–Hf227": {"now": 3.45, "clean": 3.44}, "Hf207–Hf201": {"now": 3.46, "clean": 3.47}, "Hf229–Hf227": {"now": 3.53, "clean": 3.55}, "Hf229–Hf201": {"now": 4.01, "clean": 4.01}}, "largest_move_of_a_host_atom_angstrom": {"within 5 Å": 0.06, "beyond": 0.02}, "near_atoms_angstrom": {"Hf229": [1.25, 0.86, 1.49], "Hf207": [1.22, -1.37, -1.09], "Hf201": [-1.37, 0.88, -1.55], "Hf227": [-1.43, -1.39, 1.04], "O211": [-0.48, -2.43, -0.4], "O239": [-0.17, -0.49, 2.48], "O213": [-2.59, 0.0, -0.06], "O214": [2.62, 0.01, -0.06], "O191": [-0.16, -0.5, -2.65], "O209": [-1.31, 2.57, -0.38], "O221": [1.32, 2.59, 0.36], "O197": [0.33, 1.95, -2.25], "O224": [2.17, -2.45, 0.35], "O245": [0.29, 1.92, 2.96], "O244": [2.47, -0.5, 2.54], "O196": [2.49, -0.5, -2.58], "O234": [-2.34, 1.98, 2.26], "O243": [-2.82, -0.49, 2.57], "O195": [-2.81, -0.5, -2.59], "O199": [1.15, -3.1, -2.24], "O223": [-3.13, -2.46, 0.34], "O235": [-1.5, -3.1, 2.23], "O233": [2.93, 1.98, 2.24], "O186": [-2.34, 1.94, -2.98]}}, "r²SCAN": {"bonds_angstrom": {"Hf229": {"O245": 2.03, "O221": 2.05, "O233": 2.06, "O244": 2.11, "O239": 2.2, "O214": 2.24}, "Hf207": {"O199": 2.01, "O224": 2.02, "O196": 2.11, "O211": 2.11, "O214": 2.22, "O191": 2.23}, "Hf201": {"O186": 1.97, "O209": 2.05, "O197": 2.12, "O213": 2.12, "O191": 2.14, "O195": 2.23}, "Hf227": {"O211": 2.02, "O235": 2.02, "O223": 2.09, "O239": 2.09, "O213": 2.13, "O243": 2.21}}, "distances_across_the_vacancy_angstrom": {"Hf207–Hf227": {"now": 3.56, "clean": 3.42}, "Hf229–Hf207": {"now": 3.54, "clean": 3.43}, "Hf201–Hf227": {"now": 3.6, "clean": 3.44}, "Hf207–Hf201": {"now": 3.58, "clean": 3.46}, "Hf229–Hf227": {"now": 3.71, "clean": 3.55}, "Hf229–Hf201": {"now": 4.14, "clean": 4.01}}, "new_bonds_between_host_atoms_angstrom": {"N21–Hf278": 2.63, "N116–Hf130": 2.64}, "broken_bonds_angstrom": {"Hf130–O149": 3.1, "O258–Hf278": 3.06}, "largest_move_of_a_host_atom_angstrom": {"within 5 Å": 0.16, "beyond": 0.37}}, "r²SCAN's other form, which is the lowest in LAK": {"bonds_angstrom": {"Hf229": {"O245": 2.05, "O221": 2.06, "O244": 2.11, "O233": 2.16, "O239": 2.2, "O214": 2.23}, "Hf207": {"O224": 2.03, "O199": 2.08, "O211": 2.13, "O196": 2.14, "O214": 2.21, "O191": 2.25}, "Hf201": {"O186": 2.03, "O209": 2.06, "O213": 2.11, "O197": 2.13, "O191": 2.14, "O195": 2.25}, "Hf227": {"O211": 2.01, "O235": 2.08, "O239": 2.1, "O213": 2.13, "O223": 2.14, "O243": 2.26}}, "distances_across_the_vacancy_angstrom": {"Hf207–Hf227": {"now": 3.39, "clean": 3.42}, "Hf229–Hf207": {"now": 3.39, "clean": 3.43}, "Hf201–Hf227": {"now": 3.44, "clean": 3.44}, "Hf207–Hf201": {"now": 3.46, "clean": 3.46}, "Hf229–Hf227": {"now": 3.52, "clean": 3.55}, "Hf229–Hf201": {"now": 4.0, "clean": 4.01}}, "largest_move_of_a_host_atom_angstrom": {"within 5 Å": 0.07, "beyond": 0.02}}}, "other_minima_without_the_electronic_search": {"HSE06": [{"eV_higher": 0.2, "spin_in_the_oxide_muB": 1.0}, {"eV_higher": 0.53}], "r²SCAN": [{"eV_higher": 0.06}, {"eV_higher": 0.27}]}, "electrons": {"HSE06": {"oxide_edges_nearest_the_defect_in_the_clean_stack_eV": {"valence": -3.81, "conduction": 1.87}, "those_edges_as_the_layer_of_defects_shifts_them_eV": {"valence": -3.82, "conduction": 1.86}, "peaks_that_it_adds_in_that_gap": [{"eV": -0.88, "state": "filled", "states_on_the_near_atoms": 1.8, "mostly_on": ["Hf207", "Hf229", "Hf227", "Hf201"]}], "bader_electrons_gained_by_the_electrode": 0.0, "bader_charges": {"Hf229": 2.52, "Hf207": 2.06, "Hf201": 2.62, "Hf227": 2.58}, "their_changes_from_the_clean_stack": {"Hf229": -0.26, "Hf207": -0.71, "Hf201": -0.15, "Hf227": -0.19}, "spin_on_the_near_atoms_muB": 0.0, "shift_of_the_oxide's_bands_eV_by_distance_from_that_interface": {"4 Å": -0.01, "8 Å": -0.01, "12 Å": -0.01, "15 Å": 0.0, "18 Å": 0.0}}, "LAK": {"oxide_edges_nearest_the_defect_in_the_clean_stack_eV": {"valence": -2.99, "conduction": 1.81}, "those_edges_as_the_layer_of_defects_shifts_them_eV": {"valence": -2.97, "conduction": 1.83}, "peaks_that_it_adds_in_that_gap": [{"eV": -0.5, "state": "filled", "states_on_the_near_atoms": 1.8, "mostly_on": ["Hf207", "Hf229", "Hf227", "Hf201"]}], "bader_electrons_gained_by_the_electrode": -0.01, "bader_charges": {"Hf229": 2.52, "Hf207": 2.02, "Hf201": 2.64, "Hf227": 2.6}, "their_changes_from_the_clean_stack": {"Hf229": -0.26, "Hf207": -0.76, "Hf201": -0.14, "Hf227": -0.18}, "spin_on_the_near_atoms_muB": 0.0, "shift_of_the_oxide's_bands_eV_by_distance_from_that_interface": {"4 Å": 0.01, "8 Å": 0.02, "12 Å": 0.02, "15 Å": 0.02, "18 Å": 0.01}}, "r²SCAN": {"oxide_edges_nearest_the_defect_in_the_clean_stack_eV": {"valence": -2.87, "conduction": 1.71}, "those_edges_as_the_layer_of_defects_shifts_them_eV": {"valence": -3.08, "conduction": 1.51}, "peaks_that_it_adds_in_that_gap": [{"eV": -0.97, "state": "filled", "states_on_the_near_atoms": 0.9, "mostly_on": ["Hf207", "Hf229", "Hf201"]}, {"eV": 0.49, "state": "empty", "states_on_the_near_atoms": 0.9, "mostly_on": ["Hf207", "Hf229", "Hf201", "Hf227"]}], "bader_electrons_gained_by_the_electrode": 0.57, "bader_charges": {"Hf229": 2.55, "Hf207": 2.37, "Hf201": 2.62, "Hf227": 2.66}, "their_changes_from_the_clean_stack": {"Hf229": -0.18, "Hf207": -0.35, "Hf201": -0.11, "Hf227": -0.06}, "spin_on_the_near_atoms_muB": 0.89, "shift_of_the_oxide's_bands_eV_by_distance_from_that_interface": {"4 Å": -0.05, "8 Å": -0.18, "12 Å": -0.19, "15 Å": -0.1, "18 Å": -0.01}}}, "run_times": ["search of the defect's forms with the learned potential PET-MAD, 5 runs (295 to 297 atoms): 111 to 338 s each on 16 vCPUs (AMD EPYC, Intel Xeon).", "relaxation with r²SCAN, 17 runs (295 to 297 atoms): 136 to 879 s each on 16 vCPUs (AMD EPYC).", "single point with r²SCAN, 10 runs (295 to 297 atoms): 256 to 1,535 s each on 32 vCPUs (AMD EPYC).", "relaxation with r²SCAN, 4 runs (295 atoms): 1,135 to 3,412 s each on 32 vCPUs (AMD EPYC 9755, Intel Xeon).", "relaxations with a learned potential, and not DFT, 5 runs (295 to 297 atoms): 9 to 16 s each on one shared H100.", "single point with r²SCAN, 4 runs (295 atoms): 41 to 97 s each on one H100.", "relaxation with r²SCAN (296 atoms): 18 s on one H100.", "single point with HSE06, 4 runs (295 to 296 atoms): 191 to 417 s each on one H100.", "relaxation with HSE06, 7 runs (295 to 296 atoms): 43 to 184 s each on one H100.", "single point with HSE06, 4 runs (295 to 297 atoms): 195 to 282 s each on one H200.", "single point with LAK, 5 runs (295 to 297 atoms): 731 to 1,495 s each on 32 vCPUs (AMD EPYC).", "single point with LAK, 3 runs (295 atoms): 45 to 81 s each on one H100.", "survey of an interstitial's places with the learned potential PET-MAD, 2 runs (297 atoms): 100 to 142 s each on 16 vCPUs (AMD EPYC).", "single point with PBEsol, 5 runs (295 to 297 atoms): 467 to 1,119 s each on 32 vCPUs (AMD EPYC)."]}